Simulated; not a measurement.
{"formula": "La4Pt2I3", "space_group": "P-3m1", "property": "plasma frequency and Fermi velocity", "method": {"name": "r²SCAN+rVV10", "program": "The DFT code and BoltzTraP2 26.3.1", "known_error": "In our tests on 28 metals, its plasma frequencies missed the measured ones by 13% in the median and were mostly too high, most of all in the magnets Fe and FeSn, at 1.7 and 2.6 times the measured."}, "notes": ["BoltzTraP2 interpolated the bands from 1554 irreducible k-points. The sums over the Fermi surface are at 300 K, without spin–orbit coupling. The plasma frequency is Drude's, unscreened. All electrons are taken to have one mean free path λ, which isn't calculated. Correlations that make electrons heavier are left out."], "values": {"plasma_frequency_eV": 1.97, "rms_fermi_velocity_1e5_m_per_s": 2.63, "resistivity_times_mean_free_path_1e-16_ohm_m2": 34.8, "lowest_plasma_frequency_eV": 0.45, "highest_plasma_frequency_eV": 2.39, "resistivity_times_mean_free_path_along_best_axis_1e-16_ohm_m2": 23.7, "resistivity_times_mean_free_path_along_worst_axis_1e-16_ohm_m2": 635}, "structure": {"cell": {"a": 4.278, "c": 19.319}, "sites": [["La", "2c", 0, 0, 0.298], ["La", "2d", "1/3", "2/3", 0.131], ["Pt", "2d", "1/3", "2/3", 0.7903], ["I", "1a", 0, 0, 0], ["I", "2d", "1/3", "2/3", 0.4124]], "relaxed_in": "r²SCAN+rVV10", "starting_structure": "a calculated one from the Alexandria database"}, "ground_state": {"method": "r²SCAN+rVV10", "program": "dft", "energy_above_hull_meV_per_atom": 13, "magnetic_order": "none"}, "notes_on_the_results": {"notes": ["The plasma frequency is 2.39 eV in the ab plane and 0.45 along c, with a root mean square of 1.97. On their own k-mesh, these sums have 0.73 states per eV and atom at the Fermi level.", "The resistivity times λ is 23.7 × 10⁻¹⁶ Ω m² in the ab plane and 635 along c, with a harmonic mean of 34.8."]}, "run_times": {"this_property": ["r²SCAN+rVV10 single point with band energies, 10 runs (9 atoms, 162 k-points): from 12 s (bands at 38 k-points) to 73 s (bands at 777 k-points) on 16 vCPUs, summing to 4.5 min.", "BoltzTraP2, band interpolation and Boltzmann transport, 5 runs (9 atoms, 6 bands): from 3 s (38 irreducible k-points) to 22 s (1,554 irreducible k-points) on 4 vCPUs (AMD EPYC), summing to 39 s.", "Together these used 75 vCPU-minutes."]}}